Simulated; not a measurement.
{"film": "amorphous InGaZnO₄", "defect": "one added H", "series": "Added H atoms in amorphous InGaZnO₄, from site to site", "method": "Plane-wave PAW DFT in our DFT code, at the one k-point (¼, ¼, ¼) and at the film's own fixed lattice. r²SCAN found the structures, with the middle of a smooth cutoff at 330 eV in the searches and then at 540 eV. HSE06, DD-PBE0 and HISS are single points at those structures, at 510 eV. DD-PBE0 has 1/ε∞ = 0.276 of exact exchange, by the film's calculated ε∞, and HISS is a double range-separated hybrid. An even number of electrons was relaxed without spin, and then tested for a lower magnetic state in r²SCAN, but in the hybrids only at saddles with a narrow gap. \"HSE06, relaxed\" is no single point, but has each structure converged again in HSE06. At each charge DFT relaxed starting structures about the site, and for a full shell that stayed there a learned potential proposed more. The lowest form at the site was taken, which needn't be the lowest in the cell. Where hops were searched, it then settled, step by step, into any lower minimum that it reaches with its electrons kept, either over less than 0.2 eV or, if that minimum is no hop away, by a way no higher than its lowest hop. Values are for the settled form unless they say otherwise. H was searched throughout one sphere, of radius 3.5 Å about an O, so its forms lie at different places. At +1 it's a hydroxyl. At −1 it was searched as H⁻ on metal, and separately as a hydroxyl beside two electrons that metals trap within 4.2 Å of the H, and a level takes the lower of those in each method unless it says otherwise. That second search mostly began by drawing two metals together as the O between them made way. It had no learned potential, hops or settling, so how fast its form arises is unknown, and charge 0 wasn't started from it. A hop moves an O or H by over 1.5 Å to another site, or changes what an H is bonded to. It keeps any trapped electrons at every minimum and saddle on its way, and in r²SCAN has a barrier back of at least 0.15 eV. Its barrier is r²SCAN's highest saddle over the start, with no zero-point energy or correction for images. Where it has several, those within 0.1 eV of that one were tested too, and some lower ones, as where its prefactor is large. Its rate adds the waiting time over any of them that lengthens the wait by a quarter or more in some method. An untested one may still be the slowest. A rate is along that one way, and counts no time in any minimum but the start. A hop's end may fall further. A single hop may be undone, so these aren't the activation energies of diffusion. Climbing-image nudged elastic bands (NEBs) ran towards the likeliest neighbouring minima. A saddle was sought at each hump, and any that converged was relaxed down both sides, until saddles, or NEBs with no hump, joined the two ends, or a few rounds had run. The lowest hops found are given, with each sort of end in turn. Rates are from harmonic transition-state theory with quantum modes and no thermal expansion, times Skodje and Truhlar's tunnelling factor for a parabolic barrier. A prefactor is one saddle's rate divided by exp(−barrier/kT), so it includes the zero-point energy, which the barrier leaves out. Every method's rate has r²SCAN's prefactor, in which any other mode within 15 cm⁻¹ of zero counts as 15. The modes are the whole cell's, at the lower cutoff. Structures and charges are r²SCAN's. In, Ga and Zn count as bonded to O within 2.65, 2.35 and 2.5 Å, and to H within 2.45, 2.2 and 2.25. A bond to O is broken or made if it passes that by 0.15 Å on both sides. Coordinates are in Å from the O, the vacant site, the H or the middle of two H.", "film's_making": "The film is modelled by 8 cubic, periodic and stoichiometric cells of 168 atoms, with no surface and no hydrogen of their own. A learned potential cooled each from a melt, at 10 K/ps from 1,900 to 700 K, at no pressure. r²SCAN relaxed the cells to zero pressure, though a cube keeps a shear stress of about 1 GPa, and aged them: it put a vacancy (neutral, and +2) or a proton at each O, or a hydride beside each metal atom, relaxed, undid that and relaxed again, and kept any form that was over 0.04 eV lower with no O–O or metal–metal bond. A wider search can still find lower ones. A sputtered or ALD film isn't made so, and its structure may differ.", "known_errors": "At 34 sites r²SCAN's search was repeated with twice the effort and another seed. Of their 50 lowest barriers, 37 stayed within 0.05 eV. The rest moved by a median of 24%, and three several-fold, mostly as the defect began in another form. At the full cutoff and with opposite finite differences, 12 hops' r²SCAN prefactors moved by 0.08 of a decade (root mean square; 20%), but the harmonic approximation itself wasn't tested. Converged again in cells eight times as large, in r²SCAN at the lower cutoff, 61 barriers moved by 0.10 eV (root mean square; 12% of their mean), and most where the defect rearranges the film widely. Nine more had saddles whose filled level lay over r²SCAN's conduction edge or within 0.3 eV of it, and at least four of those ionised. Even with their electrons kept at the defect, the nine fell by 25% on average (17% in HSE06 at those structures), and two by over 75%. At the same structures, 31 r²SCAN barriers differed in VASP by 0.05 eV (root mean square; 6%). Against the RPA at the same structures, 36 barriers of defects with H were on average 12% lower in r²SCAN, and 7 to 8% in HSE06 and DD-PBE0, while HISS's scattered by 12%. For 24 of bare vacancies, the root mean square difference was 5% in HSE06 and DD-PBE0, 10% in r²SCAN and 14% in HISS. ", "lab_check": "We found no measurement of single hops in a film, or of H⁻'s, so only H⁺'s long-range diffusion was tested. For H⁺ in crystalline In₂O₃, HSE06's diffusivity at 450 °C was 6 times the measured one, within our bar of 30 times, but its activation energy was 44% (0.21 eV) too high, which misses our bar of 25%. In amorphous InGaZnO₄, HSE06's diffusivity (a geometric mean of eight cells) was off from four measured ones by a factor of 12 (from the logarithms' root mean square), within the bar of 30, being about 12 times too low at 100 °C and 19 times too high at 400. Its activation energy was 54% (0.44 eV) over the slope through those four, which misses the bar of 25%, and the other methods' were 46 to 68% over. The search was widened after the first comparison, in which HSE06 had a factor of 14 and 61%. The four are from one study, by way of a later paper's figure, of films rich in H whose ratio we took to be 1:1:1, and don't lie on one line: deuterium's slope up to 200 °C is 0.89 eV, and H's from 300 °C is 1.29. In crystalline ZnO, where we set no bar as measured slopes disagree, HSE06's diffusivity at 300 °C was about 85 times two measured ones, which traps may lower. Models of films' anneals and transistors' drift that were built on like calculations have missed their tests against measurements.", "cell": {"atoms": "In24 Ga24 Zn24 O96", "side_Å": 12.93, "film's_density_g/cm³": 5.84}, "site": "cell 2, site 136, an O that was chosen at random, apart from its cell's others", "charges": [{"charge": "+1", "start": {"hydrogen_is": "a hydroxyl", "hydrogen": [{"nearest_O_Å": 1.005, "next_O_Å": 1.7, "between_those_O_Å": 2.7, "nearest_O's_metals": "Ga at 1.89 Å (4 O), Ga at 1.89 Å (4 O)", "Bader_charge_e": 0.65}]}, "search": "33 relaxations at neighbouring places, 50 NEBs and 62 saddles", "hops": [{"hop": "the proton moves to another O", "saddles_on_the_way": 2, "at_the_highest": "a rearrangement on the way", "H_moves_Å": [0.81], "film's_change": {"furthest_move": "Zn by 2.34 Å", "move_over_0.5_Å": "3 Zn, 2 In, 7 O and 2 Ga", "bonds_broken": "1 In–O and 4 Zn–O", "bonds_made": "2 In–O, 2 Ga–O and 4 Zn–O"}, "saddle": {"its_unstable_mode_moves_most": "Zn", "hydrogen": [{"nearest_O_Å": 0.987, "next_O_Å": 1.75, "between_those_O_Å": 2.67, "nearest_O's_metals": "Ga at 1.89 Å (4 O), Zn at 2.05 Å (4 O)", "Bader_charge_e": 0.62}], "moving_O's_metals": "Ga at 1.85 Å (4 O), Ga at 1.85 Å (4 O), In at 2.50 Å (6 O)", "atoms_within_3.5_Å_of_the_moving_O_xyz": "O 0.00 0.00 0.00; Ga 1.84 -0.16 -0.13; Ga -1.06 0.81 1.28; In -0.10 0.83 -2.36; Zn -0.01 -2.68 -0.10; O 1.90 0.58 -1.85; O -2.60 -0.25 1.15; O 2.10 -1.98 0.17; O -2.17 0.92 -1.85; In -2.77 -0.91 -1.09; O -1.43 -2.43 -1.36; O -0.56 1.02 3.02; O -1.58 2.65 1.09; O -0.25 2.88 -1.62; O 1.72 2.87 0.53; O 3.32 0.68 0.54", "imaginary_wavenumber_cm⁻¹": 53}, "end": {"hydrogen_is": "a hydroxyl", "hydrogen": [{"nearest_O_Å": 0.996, "next_O_Å": 1.71, "between_those_O_Å": 2.68, "nearest_O's_metals": "Ga at 1.84 Å (4 O), Zn at 1.97 Å (4 O)", "Bader_charge_e": 0.65}]}, "end_over_the_start_eV": {"r²SCAN": 0.15, "HSE06": 0.16, "DD-PBE0": 0.14, "HISS": 0.07, "HSE06, relaxed": 0.14}, "barrier_eV": {"r²SCAN": 0.54, "HSE06": 0.57, "DD-PBE0": 0.57, "HISS": 0.61, "HSE06, relaxed": 0.57}, "barrier's_range_across_methods": {"eV": 0.07, "percent_of_their_mean": 13}, "zero-point_change_eV": -0.02, "rates": {"100 °C": {"prefactor_THz": 15.0, "log10_of_the_rate_per_second": {"r²SCAN": 5.9, "HSE06": 5.5, "DD-PBE0": 5.4, "HISS": 4.9, "HSE06, relaxed": 5.5}, "range_in_decades": 1.0, "H's_rate_over_D's": 0.9}, "250 °C": {"prefactor_THz": 15.0, "log10_of_the_rate_per_second": {"r²SCAN": 8.0, "HSE06": 7.7, "DD-PBE0": 7.7, "HISS": 7.3, "HSE06, relaxed": 7.7}, "range_in_decades": 0.7, "H's_rate_over_D's": 0.9}, "400 °C": {"prefactor_THz": 16.0, "log10_of_the_rate_per_second": {"r²SCAN": 9.2, "HSE06": 9.0, "DD-PBE0": 8.9, "HISS": 8.6, "HSE06, relaxed": 9.0}, "range_in_decades": 0.5, "H's_rate_over_D's": 0.9}}}, {"hop": "the proton moves to another O", "saddles_on_the_way": 1, "H_moves_Å": [3.47], "film's_change": {"furthest_move": "Zn by 0.83 Å", "move_over_0.5_Å": "1 Zn and 1 O", "bonds_broken": "1 Zn–O"}, "saddle": {"its_unstable_mode_moves_most": "H", "hydrogen": [{"nearest_O_Å": 1.206, "next_O_Å": 1.25, "between_those_O_Å": 2.43, "nearest_O's_metals": "Ga at 1.86 Å (4 O), Ga at 1.87 Å (4 O)", "Bader_charge_e": 0.61}], "atoms_within_3.5_Å_of_the_moving_H_xyz": "H 0.00 0.00 0.00; O 0.01 0.40 -1.14; O 0.15 -0.66 1.05; Ga 1.83 0.02 -1.16; Zn -1.76 -0.91 0.96; Zn 1.04 -2.45 0.66; O 2.54 1.05 0.18; Ga -0.46 2.05 -1.89; O 2.06 -1.75 -0.88; O -1.73 0.81 2.43; In 0.16 -0.06 3.14; O -2.89 -1.35 -0.48; In 1.81 2.50 1.42; O 1.07 2.97 -1.42", "imaginary_wavenumber_cm⁻¹": 912}, "end": {"hydrogen_is": "a hydroxyl", "hydrogen": [{"nearest_O_Å": 0.993, "next_O_Å": 1.65, "between_those_O_Å": 2.63, "nearest_O's_metals": "Zn at 2.00 Å (4 O), Zn at 2.09 Å (4 O), In at 2.15 Å (6 O)", "Bader_charge_e": 0.61}]}, "end_over_the_start_eV": {"r²SCAN": 0.32, "HSE06": 0.34, "DD-PBE0": 0.35, "HISS": 0.37, "HSE06, relaxed": 0.34}, "barrier_eV": {"r²SCAN": 0.63, "HSE06": 0.63, "DD-PBE0": 0.62, "HISS": 0.6, "HSE06, relaxed": 0.62}, "barrier's_range_across_methods": {"eV": 0.03, "percent_of_their_mean": 5}, "zero-point_change_eV": -0.08, "rates": {"100 °C": {"prefactor_THz": 94.0, "log10_of_the_rate_per_second": {"r²SCAN": 5.5, "HSE06": 5.5, "DD-PBE0": 5.6, "HISS": 5.9, "HSE06, relaxed": 5.5}, "range_in_decades": 0.4, "H's_rate_over_D's": 4.2}, "250 °C": {"prefactor_THz": 35.0, "log10_of_the_rate_per_second": {"r²SCAN": 7.5, "HSE06": 7.5, "DD-PBE0": 7.6, "HISS": 7.8, "HSE06, relaxed": 7.5}, "range_in_decades": 0.3, "H's_rate_over_D's": 2.7}, "400 °C": {"prefactor_THz": 21.0, "log10_of_the_rate_per_second": {"r²SCAN": 8.6, "HSE06": 8.6, "DD-PBE0": 8.7, "HISS": 8.8, "HSE06, relaxed": 8.7}, "range_in_decades": 0.2, "H's_rate_over_D's": 2.2}}}, {"hop": "the proton moves to another O", "saddles_on_the_way": 3, "H_moves_Å": [4.31], "film's_change": {"furthest_move": "Zn by 1.90 Å", "move_over_0.5_Å": "5 Zn and 1 O", "bonds_broken": "1 Ga–O and 8 Zn–O", "bonds_made": "6 Zn–O"}, "saddle": {"its_unstable_mode_moves_most": "H", "hydrogen": [{"nearest_O_Å": 1.149, "next_O_Å": 1.32, "between_those_O_Å": 2.44, "nearest_O's_metals": "Ga at 1.92 Å (4 O), Zn at 2.02 Å (4 O), Zn at 2.11 Å (4 O)", "Bader_charge_e": 0.62}], "atoms_within_3.5_Å_of_the_moving_H_xyz": "H 0.00 0.00 0.00; O 0.25 1.12 -0.01; O 0.08 -1.31 0.11; Zn 1.70 0.50 1.26; Ga 0.95 1.27 -1.79; Ga 1.31 -1.92 -1.09; O 1.92 -0.30 -1.70; Zn -1.54 1.95 0.75; O -2.74 0.68 -0.46; In -1.04 -2.78 1.13; O 1.07 0.14 3.02; O -0.31 1.15 -3.08; Zn -2.89 -0.95 -1.51", "imaginary_wavenumber_cm⁻¹": 469}, "end": {"hydrogen_is": "a hydroxyl", "hydrogen": [{"nearest_O_Å": 0.973, "next_O_Å": 2.59, "between_those_O_Å": 3.03, "nearest_O's_metals": "Ga at 1.88 Å (4 O), In at 2.21 Å (6 O)", "Bader_charge_e": 0.61}]}, "end_over_the_start_eV": {"r²SCAN": 0.43, "HSE06": 0.5, "DD-PBE0": 0.51, "HISS": 0.55, "HSE06, relaxed": 0.51}, "barrier_eV": {"r²SCAN": 0.9, "HSE06": 0.98, "DD-PBE0": 1.0, "HISS": 1.12, "HSE06, relaxed": 0.99}, "barrier's_range_across_methods": {"eV": 0.22, "percent_of_their_mean": 22}, "zero-point_change_eV": -0.11, "rates": {"100 °C": {"prefactor_THz": 1100.0, "log10_of_the_rate_per_second": {"r²SCAN": 2.9, "HSE06": 1.7, "DD-PBE0": 1.5, "HISS": -0.1, "HSE06, relaxed": 1.7}, "range_in_decades": 3.0, "H's_rate_over_D's": 2.6}, "250 °C": {"prefactor_THz": 480.0, "log10_of_the_rate_per_second": {"r²SCAN": 6.0, "HSE06": 5.2, "DD-PBE0": 5.0, "HISS": 3.9, "HSE06, relaxed": 5.1}, "range_in_decades": 2.1, "H's_rate_over_D's": 2.0}, "400 °C": {"prefactor_THz": 320.0, "log10_of_the_rate_per_second": {"r²SCAN": 7.8, "HSE06": 7.1, "DD-PBE0": 7.0, "HISS": 6.1, "HSE06, relaxed": 7.1}, "range_in_decades": 1.7, "H's_rate_over_D's": 1.8}}}], "notes": ["It also shifts to and from a neighbouring place, over less than 0.2 eV and with too low a barrier back to count as a hop."]}, {"charge": "−1", "start": {"hydrogen_is": "H on metal", "hydrogen": [{"nearest_O_Å": 2.558, "its_metals": "Ga at 1.69 Å (3 O), Zn at 1.74 Å (3 O)", "Bader_charge_e": -0.45}]}, "search": "22 relaxations at neighbouring places, 15 NEBs and 15 saddles", "ionising": "It can give electrons to the conduction band, as it becomes a hydroxyl. In r²SCAN the lowest such way found has its top 1.62 eV over the start. That is only an upper bound, and has no rate, since the band lies well over its true edge at this k-point.", "hops": [{"hop": "H moves among the metals", "saddles_on_the_way": 2, "H_moves_Å": [2.41], "film's_change": {"furthest_move": "O by 0.92 Å", "move_over_0.5_Å": "2 O and 1 Zn", "bonds_broken": "2 Ga–O and 1 Zn–O", "bonds_made": "1 Zn–O"}, "saddle": {"its_unstable_mode_moves_most": "H", "hydrogen": [{"nearest_O_Å": 2.514, "its_metals": "Zn at 1.57 Å (3 O)", "Bader_charge_e": -0.38}], "atoms_within_3.5_Å_of_the_moving_H_xyz": "H 0.00 0.00 0.00; Zn 1.57 0.03 -0.03; Ga 0.00 -2.30 -0.93; O -0.68 -2.29 0.77; O 1.63 -1.50 -1.52; Ga -0.19 2.10 1.78; O 0.05 0.53 2.71; O -0.09 2.80 0.01; O 2.25 1.32 -1.37; O -1.96 1.42 -1.87; Zn -2.29 -1.48 1.49; O 2.81 0.54 1.36; Ga 1.33 2.90 -1.20", "imaginary_wavenumber_cm⁻¹": 85}, "end": {"hydrogen_is": "H on metal", "hydrogen": [{"nearest_O_Å": 2.449, "its_metals": "Zn at 1.67 Å (4 O), Ga at 1.82 Å (4 O)", "Bader_charge_e": -0.46}]}, "end_over_the_start_eV": {"r²SCAN": 0.17, "HSE06": 0.13, "DD-PBE0": 0.1, "HISS": -0.03}, "barrier_eV": {"r²SCAN": 0.34, "HSE06": 0.34, "DD-PBE0": 0.34, "HISS": 0.32}, "barrier's_range_across_methods": {"eV": 0.03, "percent_of_their_mean": 8}, "zero-point_change_eV": -0.01, "other_saddles_that_slow_it": [{"over_r²SCAN's_highest_eV": {"r²SCAN": -0.01, "HSE06": -0.05, "DD-PBE0": -0.07, "HISS": -0.14}, "imaginary_wavenumber_cm⁻¹": 107, "zero-point_change_eV": 0.02, "prefactor_THz": {"100 °C": 2.0, "250 °C": 2.3, "400 °C": 2.4}}], "rates": {"100 °C": {"prefactor_THz": 1.8, "log10_of_the_rate_per_second": {"r²SCAN": 7.5, "HSE06": 7.6, "DD-PBE0": 7.7, "HISS": 8.0}, "range_in_decades": 0.5, "H's_rate_over_D's": 1.2}, "250 °C": {"prefactor_THz": 1.8, "log10_of_the_rate_per_second": {"r²SCAN": 8.8, "HSE06": 8.9, "DD-PBE0": 9.0, "HISS": 9.2}, "range_in_decades": 0.4, "H's_rate_over_D's": 1.1}, "400 °C": {"prefactor_THz": 1.8, "log10_of_the_rate_per_second": {"r²SCAN": 9.5, "HSE06": 9.6, "DD-PBE0": 9.7, "HISS": 9.9}, "range_in_decades": 0.4, "H's_rate_over_D's": 1.1}}, "notes": ["Its rates, and H's over D's (in r²SCAN), count the other saddle given too, while the barrier and the prefactor beside them are those of r²SCAN's highest alone. A height over it is from single points at both saddles, as the search left them, with spin tested only at a narrow gap."]}, {"hop": "H moves among the metals", "saddles_on_the_way": 1, "H_moves_Å": [4.35], "film's_change": {"furthest_move": "Zn by 1.04 Å", "move_over_0.5_Å": "1 Zn, 1 Ga and 1 O", "bonds_broken": "1 In–O, 2 Ga–O and 1 Zn–O", "bonds_made": "1 Zn–O"}, "saddle": {"its_unstable_mode_moves_most": "H", "hydrogen": [{"nearest_O_Å": 2.347, "its_metals": "Zn at 1.66 Å (3 O)", "Bader_charge_e": -0.42}], "atoms_within_3.5_Å_of_the_moving_H_xyz": "H 0.00 0.00 0.00; Zn 0.26 -1.49 -0.68; O 0.43 2.25 -0.50; O 2.44 -0.11 0.32; O 0.10 -2.19 1.17; Zn 1.31 -0.91 1.92; O -1.23 -0.98 -1.96; Ga 2.09 1.49 -0.48; Ga -0.77 2.49 0.82; O -2.29 1.43 0.66; In -2.39 0.63 -1.55; O 1.72 -2.62 -1.54", "imaginary_wavenumber_cm⁻¹": 114}, "end": {"hydrogen_is": "H on metal", "hydrogen": [{"nearest_O_Å": 2.547, "its_metals": "Ga at 1.62 Å (3 O), Zn at 1.76 Å (3 O)", "Bader_charge_e": -0.46}]}, "end_over_the_start_eV": {"r²SCAN": 0.26, "HSE06": 0.16, "DD-PBE0": 0.12, "HISS": -0.1}, "barrier_eV": {"r²SCAN": 1.53, "HSE06": 1.52, "DD-PBE0": 1.51, "HISS": 1.48}, "barrier's_range_across_methods": {"eV": 0.05, "percent_of_their_mean": 4}, "zero-point_change_eV": 0.0, "rates": {"100 °C": {"prefactor_THz": 14.0, "log10_of_the_rate_per_second": {"HSE06": -7.4, "DD-PBE0": -7.3, "HISS": -6.8}, "range_in_decades": 0.6, "H's_rate_over_D's": 1.4}, "250 °C": {"prefactor_THz": 14.0, "log10_of_the_rate_per_second": {"HSE06": -1.5, "DD-PBE0": -1.4, "HISS": -1.1}, "range_in_decades": 0.4, "H's_rate_over_D's": 1.2}, "400 °C": {"prefactor_THz": 14.0, "log10_of_the_rate_per_second": {"HSE06": 1.8, "DD-PBE0": 1.8, "HISS": 2.1}, "range_in_decades": 0.3, "H's_rate_over_D's": 1.2}}, "notes": ["At the saddle, in r²SCAN, the highest filled level lies over the conduction edge or within 0.3 eV of it, so in a larger cell the band may take its electrons."]}], "notes": ["At the start, relaxing in HSE06 led to another structure, with a move of 0.7 Å, so that has no value."]}], "note_on_the_runs": "A run of rough relaxations has up to four, with the time of all and the steps of the longest.", "run_times": ["rough r²SCAN relaxations of a search, in our DFT code, 14 runs (169 atoms): 92 to 419 s each on 8 vCPUs (AMD EPYC).", "rough r²SCAN bands, with their saddles and descents, in our DFT code, 65 runs (169 atoms): 122 to 2,124 s each on 8 vCPUs (AMD EPYC, Intel Xeon).", "rough r²SCAN relaxations of a search, in our DFT code (169 atoms): 400 s on 4 vCPUs (AMD EPYC).", "r²SCAN saddle search and single point, in our DFT code, 6 runs (169 atoms): 243 to 1,055 s each on 8 vCPUs (AMD EPYC, Intel Xeon).", "single points in HSE06, DD-PBE0, HISS, with the search for lower states, in our DFT code, 10 runs (169 atoms): 40 to 94 s each on one H200.", "HSE06 saddle search and single point, in our DFT code, 5 runs (169 atoms): 28 to 33 s each on one H200.", "r²SCAN relaxation and single point, in our DFT code, 5 runs (169 atoms): 217 to 268 s each on 8 vCPUs (AMD EPYC).", "HSE06 relaxation and single point, in our DFT code, 5 runs (169 atoms): 20 to 34 s each on one H200.", "the whole cell's rough r²SCAN force constants, by finite differences, in our DFT code, 6 runs (169 atoms): 164 to 196 s each on one H200.", "the whole cell's rough r²SCAN force constants, by finite differences, in our DFT code, 2 runs (169 atoms): 201 to 217 s each on one H100.", "single points in r²SCAN, HSE06, DD-PBE0, HISS, with the search for lower states, in our DFT code, 2 runs (169 atoms): 41 to 48 s each on one H100."]}